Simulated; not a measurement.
{"formula": "ScRh2Si2", "space_group": "I4/mmm", "property": "plasma frequency and Fermi velocity", "method": {"name": "r²SCAN", "program": "The DFT code and BoltzTraP2 26.3.1", "known_error": "In our tests on 28 metals, its plasma frequencies missed the measured ones by 13% in the median and were mostly too high, most of all in the magnets Fe and FeSn, at 1.7 and 2.6 times the measured."}, "notes": ["BoltzTraP2 interpolated the bands from 264 irreducible k-points. The sums over the Fermi surface are at 300 K, without spin–orbit coupling. The plasma frequency is Drude's, unscreened. All electrons are taken to have one mean free path λ, which isn't calculated. Correlations that make electrons heavier are left out."], "values": {"plasma_frequency_eV": 4.37, "rms_fermi_velocity_1e5_m_per_s": 5.22, "resistivity_times_mean_free_path_1e-16_ohm_m2": 14.8, "lowest_plasma_frequency_eV": 3.75, "highest_plasma_frequency_eV": 5.4, "resistivity_times_mean_free_path_along_best_axis_1e-16_ohm_m2": 10.3, "resistivity_times_mean_free_path_along_worst_axis_1e-16_ohm_m2": 19.0}, "structure": {"cell": {"a": 3.968, "c": 9.773}, "sites": [["Sc", "2a", 0, 0, 0], ["Rh", "4d", 0, 0.5, 0.25], ["Si", "4e", 0, 0, 0.3803]], "relaxed_in": "r²SCAN", "starting_structure": "a calculated one, made by putting other elements into a structure from the Materials Project or the Crystallography Open Database and relaxing it with the learned potential PET-OMat"}, "ground_state": {"method": "r²SCAN", "program": "dft", "energy_above_hull_meV_per_atom": 0, "magnetic_order": "none"}, "notes_on_the_results": {"notes": ["The plasma frequency is 3.75 eV in the ab plane and 5.40 along c, with a root mean square of 4.37. On their own k-mesh, these sums have 0.41 states per eV and atom at the Fermi level.", "The resistivity times λ is 19.0 × 10⁻¹⁶ Ω m² in the ab plane and 10.3 along c, with a harmonic mean of 14.8."]}, "run_times": {"this_property": ["r²SCAN single point with band energies, 3 runs (5 atoms, 576 k-points): from 10 s (bands at 100 k-points) to 14 s (bands at 320 k-points) on 4 vCPUs (AMD EPYC), summing to 37 s.", "BoltzTraP2, band interpolation and Boltzmann transport, 2 runs (5 atoms, 3 bands): 7 s (100 irreducible k-points) and 8 s (264 irreducible k-points) on 4 vCPUs (Intel Xeon).", "Together these used 3.5 vCPU-minutes."]}}